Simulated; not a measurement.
{"material": "A free film of tetragonal (P4₂/nmc) HfO2 with (001) faces, 6 layers of cations thick, at its crystal's own lattice, with 2 × (HCl taken up) on each face of the cell", "series": ["A free film of tetragonal (P4₂/nmc) HfO2 with (001) faces, 6 layers of cations thick, at its crystal's own lattice, with both faces ended alike. What changes is the ending.", "A free film of HfO2 with faces that come from the fluorite cube's {100}, 6 layers of cations thick, at its crystal's own lattice, with 2 × (HCl taken up) on each face of the cell. What changes is the phase and its face.", "A free film of tetragonal (P4₂/nmc) HfO2 with (001) faces, 6 layers of cations thick, at its crystal's own lattice, with n × (HCl taken up) on each face of the cell. What changes is the number n.", "A free film of a compound in the phase tetragonal (P4₂/nmc) with (001) faces, 6 layers of cations thick, at its crystal's own lattice, with 2 × (HCl taken up) on each face of the cell. What changes is the compound."], "method": "Plane-wave PAW DFT in VASP 6.6.1, with static nuclei and a 600 eV cutoff, on a neutral periodic film of Hf12O24Cl4H4 with 14 Å of vacuum and a dipole correction. It was cut from the crystal's r²SCAN+rVV10 structure (indexed on a cell of 3.565, 3.565 and 5.157 Å at 90.0°, 90.0° and 90.0°), with a face of 5.042 × 5.042 Å at 90.0°. Energies are on a 2×2 k-mesh that is shifted off Γ. Levels are on a 2×2 one with Γ, which can miss a band's edge, and so are HSE06's energies, as differences from r²SCAN+rVV10's. One-shot HSE06 is HSE06's energy and levels on r²SCAN+rVV10's orbitals, without self-consistency. There is no vibrational energy, substrate or electrode. The learned potential PET-MAD, with an electrostatic term of ours, relaxed 483 arrangements of a face on 1 cut of the crystal, with the inside held, and then 22 whole films. With its steps, r²SCAN+rVV10 relaxed 2 structures, and this is the lowest that keeps the phase. The others ended -0.64 eV from it. No larger cell was searched, and no other phase unless the film fell into it. Every atom was free, with no symmetry. The other functionals' values are single points on that structure and on its crystal's. By our own marks, a film keeps its phase if at most a twentieth of its middle layers' bonds break, as few are new, and as vectors they lie within 0.3 Å of the crystal's on average, and keep 40% of the differences between their lengths. A bond that moves by over 1.2 Å counts as broken.", "known_errors": ["We have no measured energy for this sort of ending.", "The crystals' ionisation energies in HSE06, one-shot or self-consistent, against 9 from photoemission on oxides and GaN: 7% off on average (our mark is 10%), and 3 are too large in size; the changes between them are 71% off (mark 50%), and 24 of 27 go the right way. This missed our marks.", "A search with twice the effort, from another seed, found a lower form, by over 0.02 J/m², in 3 of 34 films with an ending or moved ions that keep their phase. The largest gain was 0.09 J/m², or 8% of their mean surface energy.", "The records give the forms so found, but a film with no such start may have missed as much.", "With hydrogen on the faces, the levels depend on which of several nearly tied arrangements is lowest. In 33 of our first 94 watered films with several forms, those within 0.1 eV of each other differed by over 0.5 eV in the vacuum's step, and by up to 1.9 eV, or 30% of an ionisation energy.", "In PBEsol, Quantum ESPRESSO's energies for each area differ from VASP's by 1.1% on average, in 82 of our bare films.", "On average over the 348 of our bare HfO2 films that had both, one-shot HSE06 differs from self-consistent HSE06 by 0.3% in the energy for each area, +0.05 eV (+0.6%) in the ionisation energy and +0.13 eV (+2.5%) in the gap.", "Another code, our DFT code, with its own PAW files, puts the polar, antipolar and tetragonal crystals' r²SCAN+rVV10 energies over the monoclinic's within 2.1 meV per cation of VASP's, and within 3.5%."], "doubts": ["Some of these results are doubtful; see the notes after them."], "thickness_at_the_crystal's_density_nm": 1.55, "r²SCAN+rVV10_phase": "Of the 48 bonds that its middle has as cut, it has broken 0, and it has made 0 new. As vectors they lie 0.03 Å from the crystal's, and have 101% of the differences between their lengths. The coordination there is 6.7. So it keeps its phase. It is only metastable, as another film that was found lies 0.64 eV a cell (53 meV per cation) lower in r²SCAN+rVV10, at the same lattice. Of the 48 bonds that that one's middle has as cut, it has broken 6, and it has made 0 new. As vectors they lie 0.53 Å from the crystal's, and have 153% of the differences between their lengths. The coordination there is 6.6. So it has left its phase, as it was cut. Of the compound's crystals that we calculated, each turned and strained to fit, the nearest to its middle is monoclinic (P2₁/c), with the atoms a root-mean-square 0.20 Å off, and the next is non-polar orthorhombic (Pbcn), at 0.33 Å. That is no close fit.", "energies": {"about": "The film's energy over that of its crystal and the gases, for the area of its two faces, so it's their mean. The cell takes up 4 HCl, as free molecules at 0 K.", "surface_energy_J_per_m2": {"r²SCAN+rVV10": -0.15, "r²SCAN": -0.127, "PBEsol": -0.176, "LDA": -0.478, "one-shot HSE06": -0.054, "HSE06": -0.06}, "the_compound's_usual_phase": "monoclinic (P2₁/c)", "the_film's_energy_over_that_phase's_crystal_and_the_gases_meV_per_cation": {"r²SCAN+rVV10": 88.0, "r²SCAN": 113.9, "PBEsol": 88.3, "LDA": -11.9, "one-shot HSE06": 141.3, "HSE06": 138.7}, "its_own_crystal's_part_of_that_meV_per_cation": {"r²SCAN+rVV10": 127.8, "r²SCAN": 147.5, "PBEsol": 134.8, "LDA": 114.6, "one-shot HSE06": 155.5, "HSE06": 154.7}, "coverage": "7.87 × (HCl taken up) per nm²", "energy_of_the_change_from_the_bare_film_eV": {"for": "each (HCl taken up)", "r²SCAN+rVV10": -1.527, "r²SCAN": -1.279, "PBEsol": -1.285, "LDA": -1.766, "one-shot HSE06": -1.1, "HSE06": -1.102, "methods_agree_on_the_sign": "yes"}}, "r²SCAN+rVV10_stress": {"about": "The film's stress beyond its crystal's, as the mean of its two faces. It's positive where a face would shrink, and x is along the cell's first axis.", "surface_stress_N_per_m": {"xx": -4.35, "yy": -4.35, "xy": -0.6}}, "levels_eV": {"the_top's_vacuum_over_the_bottom's": {"r²SCAN+rVV10": 0.01, "r²SCAN": 0.01, "PBEsol": 0.01, "LDA": 0.0, "HSE06": 0.01}, "about_the_edges": "Against the vacuum beside each face. The film's own edges are its last filled and first empty levels, wherever in the film they lie. The crystal's edges are those of the bulk, placed by the mean potential at the middle layers' cations, so they leave out surface states and confinement.", "the_film's_own_edges": {"r²SCAN+rVV10": {"top": {"ionisation_energy": 8.09, "electron_affinity": 3.9}, "bottom": {"ionisation_energy": 8.08, "electron_affinity": 3.89}, "gap": 4.19}, "one-shot HSE06": {"top": {"ionisation_energy": 8.74, "electron_affinity": 3.37}, "bottom": {"ionisation_energy": 8.73, "electron_affinity": 3.37}, "gap": 5.36}, "HSE06": {"top": {"ionisation_energy": 8.69, "electron_affinity": 3.52}, "bottom": {"ionisation_energy": 8.69, "electron_affinity": 3.51}, "gap": 5.17}}, "the_crystal's_edges": {"r²SCAN+rVV10": {"top": {"ionisation_energy": 9.2, "electron_affinity": 4.03}, "bottom": {"ionisation_energy": 9.19, "electron_affinity": 4.02}, "gap": 5.17}, "one-shot HSE06": {"top": {"ionisation_energy": 9.91, "electron_affinity": 3.56}, "bottom": {"ionisation_energy": 9.91, "electron_affinity": 3.56}, "gap": 6.35}, "HSE06": {"top": {"ionisation_energy": 9.96, "electron_affinity": 3.71}, "bottom": {"ionisation_energy": 9.95, "electron_affinity": 3.7}, "gap": 6.25}}, "change_in_the_crystal's_ionisation_energy_from_the_bare_film_as_the_faces'_mean": {"r²SCAN+rVV10": 0.88, "one-shot HSE06": 0.89, "HSE06": 0.92, "methods_agree_on_the_sign": "yes"}}, "r²SCAN+rVV10_structure": {"about": "Coordinations are Hoppe's effective ones, with their weighted bond lengths. An anion's charge is Bader's, with its hydrogens'. A face's anions are those down to 1.2 Å under its outer layer of cations.", "space_group_within_0.05_A": "Pmn2_1", "its_cut_leaves_two_like_faces": true, "the_crystal": {"coordination": 6.8, "bond_A": 2.143, "bader_charge_e": 2.67, "anions": ["8 O on 4 cations at 2.21 Å, -1.33 e"]}, "layers_of_cations_from_the_top": {"coordination": [6.3, 6.7, 6.7, 6.7, 6.7, 6.3], "bond_A": [2.167, 2.141, 2.142, 2.142, 2.141, 2.167], "bader_charge_e": [2.62, 2.67, 2.67, 2.67, 2.67, 2.62]}, "spacings_between_them_A": [2.546, 2.581, 2.58, 2.581, 2.546], "their_changes_from_the_crystal's_percent": [-1.3, 0.1, 0.0, 0.1, -1.3], "each_face's_anions_and_any_foreign_ones_inside": {"top": ["2 Cl on 1 cation at 2.47 Å, -0.66 e", "2 O on 4 cations at 2.20 Å, -1.33 e", "2 OH on 2 cations at 2.07 Å, -0.64 e"], "bottom": ["2 Cl on 1 cation at 2.47 Å, -0.66 e", "2 O on 4 cations at 2.20 Å, -1.33 e", "2 OH on 2 cations at 2.07 Å, -0.64 e"]}, "cell_A": [[5.042, 0.0, 0.0], [0.0, 5.042, 0.0], [0.0, 0.0, 31.3]], "fractional_positions": {"Cl": "0.6319 0.6327 0.7769; 0.1332 0.1339 0.7763; 0.1313 0.6320 0.2233; 0.6309 0.1318 0.2231", "H": "0.1070 0.6092 0.7603; 0.6085 0.1078 0.7603; 0.1061 0.1073 0.2395; 0.6067 0.6069 0.2395", "O": "0.6395 0.1392 0.7301; 0.1384 0.6401 0.7301; 0.7322 0.7330 0.6727; 0.2344 0.2351 0.6726; 0.2386 0.7423 0.6565; 0.7416 0.2393 0.6565; 0.7465 0.7472 0.5905; 0.2460 0.2467 0.5904; 0.2466 0.7469 0.5742; 0.7463 0.2473 0.5742; 0.7430 0.7433 0.5080; 0.2425 0.2433 0.5080; 0.2430 0.7431 0.4918; 0.7425 0.2433 0.4918; 0.7460 0.7461 0.4256; 0.2465 0.2461 0.4256; 0.2457 0.7456 0.4094; 0.7462 0.2459 0.4093; 0.2388 0.2399 0.3433; 0.7395 0.7393 0.3433; 0.2325 0.7330 0.3272; 0.7319 0.2326 0.3272; 0.1375 0.1384 0.2697; 0.6378 0.6382 0.2697", "Hf": "0.4867 0.4874 0.7052; 0.9872 0.9879 0.7046; 0.4890 0.9898 0.6236; 0.9891 0.4897 0.6236; 0.9924 0.9930 0.5412; 0.4923 0.4930 0.5411; 0.4929 0.9926 0.4587; 0.9929 0.4926 0.4587; 0.4884 0.4882 0.3762; 0.9884 0.9882 0.3762; 0.9859 0.4865 0.2950; 0.4857 0.9864 0.2948"}}, "notes_on_the_results": {"doubts": ["Any faces with which it leaves its phase are passed over, so its faces needn't be those that it has at other thicknesses.", "The bare film that its change counts from is only metastable, 0.19 J/m² over one that has left the phase, in r²SCAN+rVV10.", "No barrier towards the lower film was calculated, so this one may only rest on a shoulder on the way there."]}, "run_times": ["a crystal's r²SCAN+rVV10 relaxation in VASP, with steps from PET-MAD, 6 runs (12 atoms): 264 to 519 s each on 8 vCPUs (AMD EPYC).", "a search of the faces with the learned potential PET-MAD, 5 runs (36 to 44 atoms): 145 to 396 s each on 16 vCPUs (AMD EPYC, Intel Xeon).", "a film's r²SCAN+rVV10 relaxation in VASP, with steps from PET-MAD, 4 runs (36 to 44 atoms): 485 to 1,573 s each on 16 vCPUs (AMD EPYC, Intel Xeon).", "relaxations with the learned potential PET-MAD, 3 runs (36 to 44 atoms): 40 to 67 s each on 8 vCPUs (AMD EPYC, Intel Xeon).", "a film's single points in VASP, in r²SCAN+rVV10, r²SCAN, PBEsol and the LDA, with Bader's charges by critic2, 2 runs (36 to 44 atoms): 517 to 533 s each on 16 vCPUs (AMD EPYC).", "a film's one-shot HSE06 single point in VASP, after one in r²SCAN+rVV10, 2 runs (36 to 44 atoms): 317 to 417 s each on 16 vCPUs (AMD EPYC, Intel Xeon).", "a film's HSE06 single point in VASP, after one in r²SCAN+rVV10, 2 runs (36 to 44 atoms): 1,336 to 2,310 s each on 32 vCPUs (AMD EPYC, Intel Xeon).", "a crystal's single points in VASP, in r²SCAN+rVV10, r²SCAN, PBEsol and the LDA, with Bader's charges by critic2, 2 runs (12 atoms): 239 to 288 s each on 8 vCPUs (AMD EPYC).", "a crystal's one-shot HSE06 single point in VASP, after one in r²SCAN+rVV10, 3 runs (12 atoms): 135 to 173 s each on 8 vCPUs (AMD EPYC).", "a crystal's HSE06 single point in VASP, after one in r²SCAN+rVV10 (12 atoms): 555 s on 16 vCPUs (AMD EPYC).", "a crystal's HSE06 single point in VASP, after one in r²SCAN+rVV10, 2 runs (12 atoms): 583 to 947 s each on 32 vCPUs (AMD EPYC).", "a crystal's r²SCAN+rVV10 relaxation in VASP, with steps from PET-MAD, 3 runs (12 to 24 atoms): 415 to 482 s each on 16 vCPUs (AMD EPYC).", "a crystal's single points in VASP, in r²SCAN+rVV10, r²SCAN, PBEsol and the LDA, with Bader's charges by critic2 (12 atoms): 176 s on 16 vCPUs (AMD EPYC).", "a molecule's r²SCAN+rVV10 relaxation in VASP, and its single points in the other functionals (2 atoms): 239 s on 16 vCPUs (AMD EPYC)."]}